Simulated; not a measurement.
{"formula": "Ca2SnI6", "space_group": "P-31m", "property": "spin–orbit splittings at the band edges", "method": {"name": "r²SCAN with spin–orbit coupling", "program": "dft", "known_error": "In our tests on 11 semiconductors with no atom heavier than tellurium, r²SCAN's split-off energies were typically 5% under the measured ones (in Carrier and Wei, arXiv:cond-mat/0403409), while its gaps are usually too narrow, and its spin splittings have had only one test against measurement (Sakano et al., arXiv:1205.3005)."}, "notes": ["The bands, and so the gap, were made self-consistent with spin–orbit coupling, with no atom moved.", "The crystal has an inversion, which with time reversal keeps every level twofold, so no band's spins are split.", "The remaining notes are on the crystal's structure and ground state.", "The gap of a halide in r²SCAN+rVV10 is typically 25 to 35% too narrow, by our tests.", "With spin–orbit coupling a gap in r²SCAN+rVV10 is usually too narrow, so it needn't be nearer the real one than the gap without."], "values": {"r²SCAN_gap_without_the_coupling_eV": 3.11, "r²SCAN_gap_with_the_coupling_eV": 2.89, "valence_top_at": "A", "conduction_bottom_at": "A", "valence_spin_splitting_meV": 0, "valence_spin_splitting_coefficient_α_eV_Å": 0, "conduction_split_off_energy_eV": 0.33, "conduction_spin_splitting_meV": 0, "conduction_spin_splitting_coefficient_α_eV_Å": 0}, "structure": {"cell": {"a": 7.774, "c": 6.957}, "sites": [["Ca", "2c", "1/3", "2/3", 0], ["Sn", "1a", 0, 0, 0], ["I", "6k", 0.3384, 0, 0.2565]], "relaxed_in": "r²SCAN+rVV10", "starting_structure": "a calculated one from the Alexandria database"}, "ground_state": {"method": "r²SCAN+rVV10", "program": "dft", "energy_above_hull_meV_per_atom": 0, "magnetic_order": "none"}, "notes_on_the_results": {"notes": ["Without the coupling, the conduction edge at A has three levels within 116 meV. With it, the second pair of levels there lies 299 meV higher than the first, and the third 388 meV higher. That fits one threefold level which the crystal field has split, with a split-off energy of 329 meV, though the levels' orbitals weren't examined.", "Without the coupling, the valence edge isn't a threefold level that lies clear of the other bands, so it gets no split-off energy."]}, "run_times": {"this_property": ["r²SCAN single point, 2 runs (9 atoms): 12 s (36 k-points) and 20 s (150 k-points) on 4 vCPUs (Intel Xeon).", "r²SCAN single point with band energies, 2 runs (9 atoms, 36 k-points): 20 s (bands at 22 k-points) and 29 s (bands at 38 k-points) on 4 vCPUs (Intel Xeon).", "r²SCAN+SOC single point with band energies (9 atoms, 36 k-points, with a search for the band edges over many further k-points): 13 s on 16 vCPUs (Intel Xeon).", "Together these used 8.9 vCPU-minutes."]}}